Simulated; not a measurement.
{"material": "amorphous SiO₂/largely crystalline HfO₂ with an oxide layer of 75% Tm and 25% C", "family": "dipole layers between amorphous silica and largely crystalline hafnia", "design": {"dopant": "Tm", "codopant": "C", "share": 25}, "added_cations_1e14_per_cm2": {"C": 1.81, "Tm": 5.44}, "method": "Learned potentials made this structure. NEP89 quenched the two films, and PET-MAD relaxed them, and then, with every mass set to 25 u, melted the middle of the stack at 5000 K, held it at 3200 K for 4.5 ps, cooled it to 1400 K in 9 ps and then to 100 K, and relaxed it. r²SCAN in our DFT code at 500 eV (PAW, Γ point, dipole correction) then relaxed it for up to 12 steps, towards 0.12 eV/Å. Atoms tagged 0 stayed where the potentials put them, and those tagged 2 moved as one body. The undoped stacks' and crystalline oxides' values were calculated beforehand in our DFT code, with the same PAW files. A threshold shift is the vacuum step of a blank, which is the same stack with a layer of HfO₂, less this stack's. The learned potential is poor for open 4f shells, so it melted Lu in place of Tm, and only the DFT relaxation tells the two apart. There Tm is trivalent, with its 4f electrons held in the core, so their levels are left out of the gap. In trials with C alone, no chain of bonds joined the silica to the hafnia in 12 of 16 cells. The shift of such a cell is that of two separate faces with the oxide between them, and not of a bonded gate stack. About half of the carbon was free CO₂.", "check_against_measurements": "This method missed its check: for six elements, differences between mean shifts were 0.32 V off, where 0.25 was allowed and predicting no change gives 0.44. That supports a large change's direction, and not its size. The other quantities are unchecked. No measured shift was compared for C. No measured shift was compared for Tm.", "limits": "There is no silicon channel, gate metal or fixed charge, and the layer was put at the interface by hand. The potentials have no explicit long-range electrostatics. PET-MAD's energies favour large dipoles more than r²SCAN's do, so it probably exaggerates differences between layers. The slab's free faces can set its gap. The melt's height is fixed by an assumed volume for each oxide, which the added thickness mostly repeats.", "note": "This is one small glass. Its step scatters from glass to glass by 0.6 to 1.2 V, depending on the layer, so only the mean of many is a prediction. A state's shares are as our DFT code divides it among the atoms, and another division would give other shares.", "caution": "Some of these results are doubtful; see the notes after them.", "zero_of_the_shifts": "The blank only adds HfO₂ to HfO₂, which should shift nothing, yet its vacuum step lies 0.26 ± 0.05 V from that of the stack with no layer, for an unknown cause. So the zero of these shifts is unsure by about that much, and those from the blank were mostly more negative than the measured ones.", "threshold_shift_of_all_cells_V": {"mean": -0.318, "standard_error": 0.092, "cells": 124, "mean_from_the_stack_with_no_layer": -0.047}, "r2SCAN": {"vacuum_step_hafnia_less_silica_eV": -0.338, "slab_gap_eV": 2.843, "highest_filled_state_shares": {"O": 0.95, "Si": 0.0, "Hf": 0.05, "Tm": 0.01, "C": 0.0}, "lowest_empty_state_shares": {"O": 0.52, "Si": 0.48, "Hf": 0.0, "Tm": 0.0, "C": 0.0}, "threshold_shift_V": -1.221, "largest_force_left_eV_per_angstrom": 0.268, "dopants": {"C": {"effective_coordination_number": 2.96, "oxygen_bond_angstrom": 1.279, "share_of_its_oxygens_on_Si": 0.5, "share_of_its_oxygens_on_Hf": 0.33}, "Tm": {"effective_coordination_number": 5.11, "oxygen_bond_angstrom": 2.201, "share_of_its_oxygens_on_Si": 0.38, "share_of_its_oxygens_on_Hf": 0.54}}, "Si_O_Si_bridges": 40, "oxygens_on_one_Si": 15, "O_O_bonds": 0}, "structure_from_the_learned_potentials": {"cell_angstrom": [10.5, 10.5, 29.0], "elements": "O O Si O O O O Si Si O O Si O O O Si O O Si Si Si O O Si O O O Si O O Si Si O O O O O Si Si O O O Si Si O O Si O O Si O O O O O O O O O Si O Si Si O O O O Si Si O O Si O Hf O Hf O Hf Hf O O Hf Hf O O O O Hf O O O O O O O Hf O Hf O Hf O Hf O O Hf O O Hf O O O Hf O Hf O O O O O Hf O O O Hf O O O O Hf Hf O Hf Hf Hf O O O Hf O O O O O Hf O Tm O Tm O C O C O Tm Tm O O O O Tm O O Tm O O", "tags": "011101000101001110010010000011001100010010101110111010100001101011110111112211121121222211222112111112122111222222221111121112121221121222211222111111111111111111111", "positions_angstrom": [[2.293, 9.936, 7.085], [7.26, 0.471, 10.268], [5.333, 7.768, 12.037], [2.764, 5.458, 10.737], [10.026, 10.475, 7.29], [9.433, 7.519, 11.832], [7.614, 9.796, 5.981], [3.198, 8.731, 6.49], [0.568, 2.601, 8.558], [4.315, 1.175, 12.452], [9.346, 1.275, 5.193], [3.761, 0.008, 11.414], [1.461, 1.271, 8.566], [9.196, 4.045, 5.325], [4.691, 3.538, 13.348], [6.714, 6.602, 9.507], [5.878, 1.663, 14.94], [6.15, 9.936, 8.137], [1.002, 10.329, 7.984], [5.534, 3.223, 14.711], [3.392, 6.002, 7.367], [3.493, 7.612, 7.643], [8.741, 2.259, 11.856], [0.441, 7.893, 5.69], [5.853, 1.203, 6.175], [0.282, 7.858, 7.332], [1.754, 5.787, 7.433], [6.083, 5.442, 6.632], [5.744, 7.416, 10.418], [6.288, 2.524, 11.544], [0.398, 6.431, 8.142], [9.341, 2.633, 6.114], [6.58, 8.056, 12.952], [3.915, 3.209, 10.678], [2.081, 8.043, 5.418], [0.166, 2.857, 7.016], [4.703, 9.292, 6.009], [3.052, 4.234, 9.725], [6.062, 10.117, 6.52], [10.09, 9.16, 5.109], [2.328, 5.172, 13.374], [6.029, 2.026, 8.636], [2.792, 6.237, 12.17], [9.2, 10.286, 5.885], [0.819, 9.418, 9.295], [1.668, 3.683, 9.15], [7.444, 1.374, 11.626], [9.614, 5.577, 7.546], [0.703, 2.597, 12.295], [4.751, 2.691, 11.968], [9.95, 2.733, 9.718], [6.267, 6.156, 8.075], [4.379, 6.552, 12.457], [4.55, 5.86, 6.166], [2.213, 10.492, 11.593], [10.116, 6.56, 5.178], [7.469, 5.895, 5.859], [5.995, 3.833, 6.636], [8.076, 2.392, 7.094], [5.968, 0.551, 9.303], [4.527, 0.295, 10.005], [9.087, 5.544, 5.97], [10.014, 3.101, 11.335], [3.85, 4.76, 8.336], [10.144, 7.75, 16.711], [1.923, 7.526, 12.081], [8.091, 6.112, 10.026], [9.546, 6.231, 10.892], [6.465, 2.39, 7.118], [9.779, 4.743, 11.466], [0.182, 6.532, 9.73], [0.255, 6.269, 16.39], [6.392, 4.269, 20.271], [8.059, 0.129, 19.61], [4.65, 0.51, 21.882], [8.142, 1.772, 23.46], [1.965, 0.978, 15.382], [0.845, 1.411, 19.823], [0.652, 1.191, 13.831], [6.388, 2.923, 23.889], [3.651, 6.821, 19.171], [4.792, 8.335, 19.621], [9.888, 4.358, 22.358], [9.674, 4.557, 20.26], [4.649, 5.76, 21.876], [9.895, 0.482, 23.835], [1.139, 0.516, 21.877], [4.644, 7.02, 23.458], [0.977, 3.19, 18.753], [6.855, 4.069, 14.881], [9.898, 8.173, 23.887], [8.145, 8.488, 22.074], [4.647, 8.487, 22.069], [8.104, 0.138, 17.633], [3.737, 3.9, 18.02], [4.643, 1.772, 23.46], [2.837, 1.873, 20.194], [7.94, 3.31, 19.296], [7.141, 6.89, 16.092], [7.724, 5.096, 16.414], [4.524, 9.186, 12.04], [1.14, 1.773, 23.459], [7.814, 3.077, 17.33], [1.139, 3.24, 22.068], [1.141, 7.023, 23.454], [3.396, 9.727, 20.145], [5.047, 9.092, 17.807], [3.222, 9.867, 16.879], [6.399, 0.482, 23.832], [4.642, 3.234, 22.066], [2.891, 5.73, 23.82], [9.895, 9.61, 22.361], [8.138, 5.766, 21.877], [2.89, 4.353, 22.355], [8.139, 3.239, 22.07], [1.134, 5.763, 21.874], [4.097, 9.403, 15.236], [9.268, 1.856, 19.741], [6.28, 9.726, 20.273], [1.012, 5.126, 19.517], [10.437, 7.052, 19.614], [2.892, 8.17, 23.886], [8.327, 8.42, 18.886], [4.465, 0.985, 19.752], [9.657, 1.661, 14.89], [6.393, 5.73, 23.834], [2.012, 8.572, 17.736], [6.392, 8.172, 23.891], [4.667, 5.255, 19.673], [6.398, 9.606, 22.363], [8.15, 0.515, 21.879], [0.196, 8.684, 18.465], [8.325, 6.628, 19.87], [6.391, 4.357, 22.36], [1.772, 4.076, 15.219], [9.89, 2.924, 23.887], [2.892, 0.481, 23.828], [8.144, 7.02, 23.462], [2.891, 2.922, 23.886], [6.22, 6.878, 19.868], [10.065, 9.939, 20.114], [1.144, 8.49, 22.064], [9.889, 5.732, 23.83], [2.895, 9.606, 22.361], [5.573, 4.9, 17.457], [0.739, 9.001, 11.296], [6.553, 1.7, 19.533], [7.915, 1.421, 15.962], [8.109, 5.358, 18.434], [1.797, 5.138, 14.587], [9.603, 5.269, 15.892], [4.613, 4.148, 17.135], [4.43, 3.608, 15.957], [8.452, 9.011, 13.424], [2.104, 2.383, 17.051], [3.832, 1.094, 17.753], [2.844, 4.62, 20.31], [7.34, 0.257, 12.77], [7.383, 9.752, 15.17], [7.099, 8.693, 17.033], [10.325, 10.018, 13.047], [1.127, 0.534, 18.107], [5.538, 10.204, 14.052], [1.108, 5.674, 17.619], [1.322, 6.28, 15.031]]}, "structure_after_r2SCAN": {"cell_angstrom": [10.5, 10.5, 29.0], "elements": "O O Si O O O O Si Si O O Si O O O Si O O Si Si Si O O Si O O O Si O O Si Si O O O O O Si Si O O O Si Si O O Si O O Si O O O O O O O O O Si O Si Si O O O O Si Si O O Si O Hf O Hf O Hf Hf O O Hf Hf O O O O Hf O O O O O O O Hf O Hf O Hf O Hf O O Hf O O Hf O O O Hf O Hf O O O O O Hf O O O Hf O O O O Hf Hf O Hf Hf Hf O O O Hf O O O O O Hf O Tm O Tm O C O C O Tm Tm O O O O Tm O O Tm O O", "tags": "011101000101001110010010000011001100010010101110111010100001101011110111112211121121222211222112111112122111222222221111121112121221121222211222111111111111111111111", "positions_angstrom": [[2.293, 9.936, 7.085], [7.358, 0.425, 10.141], [5.395, 7.836, 12.006], [2.866, 5.464, 10.649], [10.026, 10.475, 7.29], [9.48, 7.411, 11.878], [7.614, 9.796, 5.981], [3.198, 8.731, 6.49], [0.568, 2.601, 8.558], [4.236, 1.245, 12.381], [9.346, 1.275, 5.193], [3.733, 0.014, 11.38], [1.461, 1.271, 8.566], [9.196, 4.045, 5.325], [4.767, 3.731, 12.982], [6.738, 6.594, 9.507], [6.11, 2.038, 14.548], [6.15, 9.936, 8.137], [1.002, 10.329, 7.984], [5.683, 3.571, 14.316], [3.392, 6.002, 7.367], [3.493, 7.612, 7.643], [8.759, 2.248, 11.831], [0.441, 7.893, 5.69], [5.853, 1.203, 6.175], [0.282, 7.858, 7.332], [1.754, 5.787, 7.433], [6.083, 5.442, 6.632], [5.797, 7.47, 10.383], [6.303, 2.356, 11.4], [0.398, 6.431, 8.142], [9.341, 2.633, 6.114], [6.648, 8.093, 12.897], [3.941, 3.129, 10.48], [2.081, 8.043, 5.418], [0.166, 2.857, 7.016], [4.703, 9.292, 6.009], [3.048, 4.213, 9.669], [6.062, 10.117, 6.52], [10.09, 9.16, 5.109], [2.404, 5.159, 13.183], [6.029, 2.026, 8.636], [2.895, 6.27, 12.05], [9.2, 10.286, 5.885], [0.807, 9.419, 9.286], [1.626, 3.71, 9.144], [7.534, 1.274, 11.533], [9.614, 5.577, 7.546], [0.794, 2.498, 12.083], [4.781, 2.676, 11.777], [9.9, 2.701, 9.657], [6.267, 6.156, 8.075], [4.448, 6.61, 12.409], [4.55, 5.86, 6.166], [2.186, 10.446, 11.603], [10.116, 6.56, 5.178], [7.469, 5.895, 5.859], [5.995, 3.833, 6.636], [8.076, 2.392, 7.094], [5.987, 0.55, 9.294], [4.531, 0.305, 9.982], [9.087, 5.544, 5.97], [10.034, 3.054, 11.268], [3.85, 4.76, 8.336], [10.218, 8.137, 16.145], [2.014, 7.546, 11.946], [8.092, 6.058, 10.039], [9.552, 6.164, 10.896], [6.465, 2.39, 7.118], [9.829, 4.68, 11.442], [0.175, 6.523, 9.726], [0.319, 6.635, 15.96], [6.454, 4.726, 19.804], [8.081, 0.565, 19.244], [4.67, 0.933, 21.439], [8.162, 2.195, 23.018], [2.169, 1.05, 15.108], [0.86, 1.831, 19.432], [0.797, 1.104, 13.612], [6.408, 3.346, 23.447], [3.631, 7.212, 18.731], [4.727, 8.719, 19.287], [9.908, 4.78, 21.915], [9.659, 5.002, 19.804], [4.67, 6.183, 21.433], [9.915, 0.904, 23.392], [1.159, 0.938, 21.434], [4.664, 7.442, 23.015], [1.0, 3.616, 18.377], [6.893, 4.583, 14.376], [9.918, 8.596, 23.445], [8.166, 8.911, 21.632], [4.667, 8.91, 21.626], [8.249, 0.43, 17.295], [3.841, 4.318, 17.564], [4.663, 2.195, 23.018], [2.881, 2.276, 19.685], [7.962, 3.725, 18.803], [7.524, 7.435, 15.513], [7.802, 5.523, 15.926], [4.586, 9.254, 11.99], [1.16, 2.196, 23.016], [7.869, 3.488, 16.821], [1.159, 3.662, 21.625], [1.162, 7.446, 23.012], [3.344, 10.133, 19.768], [5.002, 9.555, 17.535], [3.19, 10.21, 16.432], [6.419, 0.905, 23.389], [4.662, 3.657, 21.623], [2.912, 6.153, 23.377], [9.915, 10.032, 21.918], [8.158, 6.188, 21.434], [2.911, 4.776, 21.912], [8.16, 3.661, 21.627], [1.154, 6.186, 21.432], [4.224, 9.509, 14.968], [9.279, 2.296, 19.308], [6.294, 10.135, 19.836], [1.046, 5.542, 19.113], [10.452, 7.454, 19.175], [2.912, 8.593, 23.443], [8.388, 8.75, 18.487], [4.488, 1.348, 19.27], [9.95, 1.836, 14.713], [6.413, 6.153, 23.391], [1.948, 8.984, 17.345], [6.412, 8.595, 23.448], [4.69, 5.667, 19.202], [6.418, 10.028, 21.92], [8.17, 0.938, 21.436], [0.126, 9.097, 18.024], [8.352, 6.97, 19.438], [6.411, 4.78, 21.917], [1.748, 4.267, 15.078], [9.91, 3.347, 23.445], [2.912, 0.904, 23.385], [8.164, 7.443, 23.019], [2.911, 3.344, 23.443], [6.228, 7.304, 19.329], [10.073, 10.355, 19.703], [1.165, 8.912, 21.621], [9.909, 6.154, 23.387], [2.916, 10.028, 21.918], [5.621, 5.401, 16.926], [0.661, 8.934, 11.304], [6.588, 2.118, 19.046], [8.1, 1.687, 15.611], [8.134, 5.778, 17.921], [1.861, 5.271, 14.363], [9.68, 5.635, 15.402], [4.705, 4.567, 16.665], [4.561, 3.939, 15.532], [8.484, 8.764, 13.746], [2.145, 2.712, 16.724], [3.867, 1.451, 17.304], [2.888, 5.02, 19.87], [7.471, 0.147, 12.635], [7.368, 10.096, 15.057], [7.01, 9.02, 16.835], [10.339, 9.91, 13.109], [1.11, 0.977, 17.72], [5.631, 10.463, 13.846], [1.113, 6.081, 17.229], [1.468, 6.474, 14.692]]}, "notes_on_the_results": {"known_limit": "Where our DFT code holds a lanthanide's 4f shell in the core, it uses pslibrary's PAW files with an added f projector. That projector was set by agreement with VASP, so a repeat in VASP isn't wholly independent. "}, "run_times": ["melt and quench of 2 cells with the learned potential PET-MAD, 64 runs (165 atoms): 2,733 to 6,020 s each on 4 vCPUs (AMD EPYC).", "r²SCAN relaxation in our DFT code, 126 runs (165 atoms): 150 to 1,183 s each on 16 vCPUs (AMD EPYC, Intel Xeon).", "HSE06 single point in our DFT code, 4 runs (165 atoms): 540 to 1,807 s each on 16 vCPUs (AMD EPYC, Intel Xeon)."]}